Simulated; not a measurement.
{"formula": "BaMgTaN3", "space_group": "Cmcm", "property": "electronic permittivity and Born charges", "method": {"name": "HSE06 perturbation theory, with the ions held, on the structure from r²SCAN", "program": "dft", "known_error": "In our tests of HSE06 on 19 crystals without moments, the electronic permittivity was typically 2% from the measured one, and at worst 35% too low."}, "notes": ["The indices and the reflectance, at normal incidence, hold well below the gap and above the vibrations, and the polarisability is by Clausius and Mossotti's relation. A single permittivity is a mean over directions, and the single index and the reflectance follow from the mean electronic permittivity. The principal indices are listed lowest first, and the birefringence is their spread.", "Tensors have x along a and y in the plane of a and b, and a Born tensor is that of the atom at its site's listed position, with a row for each direction of the field. An element's sites are numbered in the structure's order.", "The structure's stability wasn't tested in HSE06.", "The values leave out spin–orbit coupling.", "The remaining notes are on the crystal's structure and ground state.", "The gap in r²SCAN is typically 20 to 30% too narrow, by our tests."], "values": {"electronic_permittivity": 6.06, "refractive_index": 2.46, "principal_refractive_indices": [2.375, 2.414, 2.591], "birefringence": 0.216, "reflectance_below_the_gap": 0.178, "electronic_polarisability_Å3_per_formula_unit": 13.2, "electronic_permittivity_tensor": [[5.64, 0, 0], [0, 5.83, 0], [0, 0, 6.71]], "born_charges_e": [{"site": "Ba", "mean": 2.8, "tensor": [[2.88, 0, 0], [0, 2.68, 0], [0, 0, 2.85]]}, {"site": "Mg", "mean": 2.4, "tensor": [[2.93, 0, 0], [0, 2.23, 0], [0, 0, 2.04]]}, {"site": "Ta", "mean": 4.56, "tensor": [[3.56, 0, 0], [0, 3.16, 0], [0, 0, 6.96]]}, {"site": "N1", "mean": -3.02, "tensor": [[-2.38, 0, 0], [0, -4.31, 0], [0, 0, -2.37]]}, {"site": "N2", "mean": -3.37, "tensor": [[-3.5, 0, 0], [0, -1.88, -0.58], [0, -1.19, -4.74]]}]}, "structure": {"cell": {"a": 5.757, "b": 10.706, "c": 5.713}, "sites": [["Ba", "4c", 0, 0.24, 0.25], ["Mg", "4c", 0, 0.935, 0.25], ["Ta", "4c", 0, 0.5577, 0.25], ["N", "4c", 0, 0.7347, 0.25], ["N", "8e", 0.2613, 0, 0]], "relaxed_in": "r²SCAN", "starting_structure": "a calculated one from the Alexandria database"}, "ground_state": {"method": "r²SCAN", "program": "dft", "energy_above_hull_meV_per_atom": 1, "magnetic_order": "none"}, "run_times": {"this_property": ["HSE06 single point (12 atoms, 3×3×3 k-mesh): 10 s on 16 vCPUs (AMD EPYC).", "HSE06 DFPT permittivity and Born charges with their ground state (12 atoms, 3×3×3 k-mesh, further k-points of its own for the field's response): 1.8 min on 16 vCPUs (AMD EPYC).", "Together these used 31 vCPU-minutes."]}}